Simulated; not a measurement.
{"series": "Ions by the loss of I from SiI(NMe2)ₙ, in the gas", "what_changes": "the number of NMe2 ligands, n", "about": "These values are gathered from the members' own records, and the series may have further members that aren't given here. A pair of members is compared in the methods that have both. The methods disagree on it if two put it in opposite orders, each by more than any stated margin, and it's otherwise too close to tell if one is within that margin. Signs are counted likewise. A percentage is null where the mean size is within the margin. Agreement between methods doesn't show that they're right.", "quantities": [{"quantity": "the threshold at 0 K of dissociative attachment, with the electron on what is lost, in eV", "methods_and_checks": ["A threshold is the least energy that an electron has to bring for the parts at rest, with no barrier or resonance calculated, and a negative one means that the step gives out energy. Single points in PySCF, in a triple-zeta basis with diffuse functions (quadruple zeta for CCSD(T)), on ωB97X-D3(BJ) structures, with a shared spin–orbit shift and, unless the value is vertical, zero-point energy. A member may never have been made. Each ion has the lowest form that any start reached. Other isomers weren't searched for, and may lie lower. Thresholds of attachment aren't checked against measurements."], "members": [{"member": "e⁻ + SiI → Si + I⁻", "ωB97M-V": 0.06, "PBE0-D3(BJ)": 0.17, "r²SCAN-D4": 0.13, "B2GP-PLYP-D3(BJ)": 0.11, "CCSD(T)": 0.01}, {"member": "e⁻ + SiI(NMe2) → Si(NMe2) + I⁻", "ωB97M-V": 0.09, "PBE0-D3(BJ)": 0.07, "r²SCAN-D4": -0.01, "B2GP-PLYP-D3(BJ)": 0.1, "CCSD(T)": 0.01}, {"member": "e⁻ + SiI(NMe2)2 → Si(NMe2)2 + I⁻", "ωB97M-V": -1.6, "PBE0-D3(BJ)": -1.24, "r²SCAN-D4": -1.23, "B2GP-PLYP-D3(BJ)": -1.36, "CCSD(T)": -1.55}, {"member": "e⁻ + SiI(NMe2)3 → Si(NMe2)3 + I⁻", "ωB97M-V": 0.69, "PBE0-D3(BJ)": 0.58, "r²SCAN-D4": 0.43, "B2GP-PLYP-D3(BJ)": 0.69}], "agreement": {"margin": 0.05, "all methods": {"on_each_member's_sign": {"agree": 2, "disagree": 0, "too_close_to_tell": 2}, "on_each_pair's_order": {"agree": 5, "disagree": 0, "too_close_to_tell": 1}}, "PBE0-D3(BJ) against ωB97M-V": {"on_each_member's_sign": {"agree": 4, "disagree": 0}, "on_each_pair's_order": {"agree": 5, "disagree": 0, "too_close_to_tell": 1}, "mean_difference": 0.085, "mean_absolute_difference_as_percent_of_the_mean_size": 24.6, "mean_absolute_difference_in_changes_between_members_as_percent_of_their_mean_size": 22.3}, "r²SCAN-D4 against ωB97M-V": {"on_each_member's_sign": {"agree": 3, "disagree": 0, "too_close_to_tell": 1}, "on_each_pair's_order": {"agree": 5, "disagree": 0, "too_close_to_tell": 1}, "mean_difference": 0.02, "mean_absolute_difference_as_percent_of_the_mean_size": 32.8, "mean_absolute_difference_in_changes_between_members_as_percent_of_their_mean_size": 29.9}, "B2GP-PLYP-D3(BJ) against ωB97M-V": {"on_each_member's_sign": {"agree": 4, "disagree": 0}, "on_each_pair's_order": {"agree": 5, "disagree": 0, "too_close_to_tell": 1}, "mean_difference": 0.075, "mean_absolute_difference_as_percent_of_the_mean_size": 12.3, "mean_absolute_difference_in_changes_between_members_as_percent_of_their_mean_size": 11.0}, "CCSD(T) against ωB97M-V": {"on_each_member's_sign": {"agree": 1, "disagree": 0, "too_close_to_tell": 2}, "on_each_pair's_order": {"agree": 2, "disagree": 0, "too_close_to_tell": 1}, "mean_difference": -0.0267, "mean_absolute_difference_as_percent_of_the_mean_size": 10.3, "mean_absolute_difference_in_changes_between_members_as_percent_of_their_mean_size": 7.7}}}, {"quantity": "the threshold at 0 K of dissociative ionisation, in eV", "methods_and_checks": ["A threshold is the least energy that an electron has to bring for the parts at rest, with no barrier or resonance calculated, and a negative one means that the step gives out energy. Single points in PySCF, in a triple-zeta basis with diffuse functions (quadruple zeta for CCSD(T)), on ωB97X-D3(BJ) structures, with a shared spin–orbit shift and, unless the value is vertical, zero-point energy. A member may never have been made. Each ion has the lowest form that any start reached. Other isomers weren't searched for, and may lie lower. The check that follows covers only the members that are marked as within it. On 16 measured thresholds of dissociative ionisation (of halomethanes, three hydrides and three carbonyls), ωB97M-V is off by a mean of 0.25 eV (2.1%), which passes the limit of 3% that was set beforehand, as do its trends."], "members": [{"member": "e⁻ + SiI → Si⁺ + I + 2 e⁻", "ωB97M-V": 10.88, "PBE0-D3(BJ)": 11.33, "r²SCAN-D4": 11.43, "B2GP-PLYP-D3(BJ)": 11.02, "CCSD(T)": 11.07}, {"member": "e⁻ + SiI(NMe2) → Si(NMe2)⁺ + I + 2 e⁻", "ωB97M-V": 9.25, "PBE0-D3(BJ)": 9.57, "r²SCAN-D4": 9.58, "B2GP-PLYP-D3(BJ)": 9.36, "CCSD(T)": 9.35}, {"member": "e⁻ + SiI(NMe2)2 → Si(NMe2)2⁺ + I + 2 e⁻", "ωB97M-V": 8.88, "PBE0-D3(BJ)": 9.06, "r²SCAN-D4": 9.01, "B2GP-PLYP-D3(BJ)": 8.92, "CCSD(T)": 8.92}, {"member": "e⁻ + SiI(NMe2)3 → Si(NMe2)3⁺ + I + 2 e⁻", "ωB97M-V": 8.39, "PBE0-D3(BJ)": 8.54, "r²SCAN-D4": 8.45, "B2GP-PLYP-D3(BJ)": 8.41}], "agreement": {"margin": 0.05, "all methods": {"on_each_member's_sign": {"agree": 4, "disagree": 0}, "on_each_pair's_order": {"agree": 6, "disagree": 0}}, "PBE0-D3(BJ) against ωB97M-V": {"on_each_member's_sign": {"agree": 4, "disagree": 0}, "on_each_pair's_order": {"agree": 6, "disagree": 0}, "mean_difference": 0.275, "mean_absolute_difference_as_percent_of_the_mean_size": 2.9, "mean_absolute_difference_in_changes_between_members_as_percent_of_their_mean_size": 13.3}, "r²SCAN-D4 against ωB97M-V": {"on_each_member's_sign": {"agree": 4, "disagree": 0}, "on_each_pair's_order": {"agree": 6, "disagree": 0}, "mean_difference": 0.267, "mean_absolute_difference_as_percent_of_the_mean_size": 2.9, "mean_absolute_difference_in_changes_between_members_as_percent_of_their_mean_size": 21.3}, "B2GP-PLYP-D3(BJ) against ωB97M-V": {"on_each_member's_sign": {"agree": 4, "disagree": 0}, "on_each_pair's_order": {"agree": 6, "disagree": 0}, "mean_difference": 0.0775, "mean_absolute_difference_as_percent_of_the_mean_size": 0.8, "mean_absolute_difference_in_changes_between_members_as_percent_of_their_mean_size": 5.5}, "CCSD(T) against ωB97M-V": {"on_each_member's_sign": {"agree": 3, "disagree": 0}, "on_each_pair's_order": {"agree": 3, "disagree": 0}, "mean_difference": 0.11, "mean_absolute_difference_as_percent_of_the_mean_size": 1.1, "mean_absolute_difference_in_changes_between_members_as_percent_of_their_mean_size": 7.5}}}, {"quantity": "the threshold at 0 K of dissociative attachment, with the electron on what remains, in eV", "methods_and_checks": ["A threshold is the least energy that an electron has to bring for the parts at rest, with no barrier or resonance calculated, and a negative one means that the step gives out energy. Single points in PySCF, in a triple-zeta basis with diffuse functions (quadruple zeta for CCSD(T)), on ωB97X-D3(BJ) structures, with a shared spin–orbit shift and, unless the value is vertical, zero-point energy. A member may never have been made. Each ion has the lowest form that any start reached. Other isomers weren't searched for, and may lie lower. Thresholds of attachment aren't checked against measurements."], "members": [{"member": "e⁻ + SiI → Si⁻ + I", "ωB97M-V": 1.71, "PBE0-D3(BJ)": 1.69, "r²SCAN-D4": 1.61, "B2GP-PLYP-D3(BJ)": 1.77, "CCSD(T)": 1.55}, {"member": "e⁻ + SiI(NMe2) → Si(NMe2)⁻ + I", "note": "The singlet of Si(NMe2)⁻ lies too close to its triplet to be sure of its spin.", "ωB97M-V": 2.96, "PBE0-D3(BJ)": 2.81, "r²SCAN-D4": 2.7, "B2GP-PLYP-D3(BJ)": 2.94, "CCSD(T)": 2.81}, {"member": "e⁻ + SiI(NMe2)3 → Si(NMe2)3⁻ + I", "ωB97M-V": 2.48, "PBE0-D3(BJ)": 2.66, "r²SCAN-D4": 2.57, "B2GP-PLYP-D3(BJ)": 2.68}], "agreement": {"margin": 0.05, "all methods": {"on_each_member's_sign": {"agree": 3, "disagree": 0}, "on_each_pair's_order": {"agree": 3, "disagree": 0}}, "PBE0-D3(BJ) against ωB97M-V": {"on_each_member's_sign": {"agree": 3, "disagree": 0}, "on_each_pair's_order": {"agree": 3, "disagree": 0}, "mean_difference": 0.00333, "mean_absolute_difference_as_percent_of_the_mean_size": 4.9, "mean_absolute_difference_in_changes_between_members_as_percent_of_their_mean_size": 26.4}, "r²SCAN-D4 against ωB97M-V": {"on_each_member's_sign": {"agree": 3, "disagree": 0}, "on_each_pair's_order": {"agree": 3, "disagree": 0}, "mean_difference": -0.09, "mean_absolute_difference_as_percent_of_the_mean_size": 6.3, "mean_absolute_difference_in_changes_between_members_as_percent_of_their_mean_size": 28.0}, "B2GP-PLYP-D3(BJ) against ωB97M-V": {"on_each_member's_sign": {"agree": 3, "disagree": 0}, "on_each_pair's_order": {"agree": 3, "disagree": 0}, "mean_difference": 0.08, "mean_absolute_difference_as_percent_of_the_mean_size": 3.9, "mean_absolute_difference_in_changes_between_members_as_percent_of_their_mean_size": 17.6}, "CCSD(T) against ωB97M-V": {"on_each_member's_sign": {"agree": 2, "disagree": 0}, "on_each_pair's_order": {"agree": 1, "disagree": 0}, "mean_difference": -0.155, "mean_absolute_difference_as_percent_of_the_mean_size": 6.6, "mean_absolute_difference_in_changes_between_members_as_percent_of_their_mean_size": 0.8}}}]}